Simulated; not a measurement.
{"material": "In₀.₂₅Ga₀.₇₅P/ZnSe₀.₈₁₂₅Te₀.₁₈₇₅ on Ge(110)", "family": "junctions between semiconductors of different families", "design": {"substrate": "Ge", "face": "110", "first": "In0.25Ga0.75P", "second": "ZnSe0.8125Te0.1875"}, "junction": "In₀.₂₅Ga₀.₇₅P/ZnSe₀.₈₁₂₅Te₀.₁₈₇₅ on Ge(110)", "substrate": "Ge", "face": "110", "method": "VASP. Each layer is strained to the substrate's lattice and relaxed in r²SCAN+rVV10. Its band edges are HSE06's, plus the shift that spin–orbit coupling gives the valence edge in r²SCAN. A superlattice of the two, relaxed in r²SCAN, lines them up. An alloy's conduction edge is the centre of its lowest unfolded valley. Its valence edge comes from the centre of its cell's three top levels, split again by the standard three-band formula, with its parents' calculated splitting under this strain and the cell's own strength of spin–orbit coupling.", "check_against_measurements": {"summary": "Against 14 measured junctions between families, the barrier for holes missed by 0.38 eV on average and by up to 0.75. Ten have germanium or its tin alloy as one side, six of them from one laboratory, and all ten steps came out too large in size. Only two join a III–V to a II–VI, and both came out about 0.2 eV too small. The other two, with silicon and copper chloride, came out 0.6 eV too small, and silicon-rich layers were left out of these rules after that was seen. Ten were measured on (001), where the offset depends on the interface's make-up, and all were calculated on (110). Barriers for electrons missed by 0.34 on average, their changes were no better than predicting none, and the gaps weren't scored.", "properties": {"barrier for holes": {"bar": "missed, with values 0.38 eV off on average against a bar of 0.34, though its error in a change is 0.17 where predicting no change has 0.49", "least_change_taken_as_resolved": "0.65 eV"}}, "failed": {"barrier for electrons": "an error in a change of 0.34 eV, against a bar of 0.17 and 0.33 for predicting no change"}}, "limits": "The atoms are at rest and the interfaces abrupt. Each layer is taken as coherent and uniform, whether or not it could be grown so. This method's gaps are mostly too small, by up to about 0.3 eV in cubic III–V compounds, 0.5 in cubic II–VI ones and 0.9 in ZnO, so it can close a narrow gap that is really open. Real interfaces between families mix and dope each other, which is left out. Against the centre of the top levels in cells of 256 atoms, in r²SCAN without spin–orbit coupling, an alloy's valence edge was mostly within 0.04 eV, but up to 0.12 too low in alloys of very unlike anions, whose highest, partly localised level lay up to 0.18 above it. The small cell also mixes the valleys, so the conduction edge can lie 0.3 eV above the cell's lowest level, and is then uncertain by about 0.1.", "definition": "A barrier is the step in energy that a carrier meets in passing from the first layer into the second, as the mean of the superlattice's two interfaces. For electrons it is the second layer's conduction edge less the first's, and for holes the first layer's valence edge less the second's.", "barriers_eV": {"HSE06": {"electrons": -0.016, "holes": 0.272}, "HSE06 with spin–orbit coupling": {"electrons": -0.016, "holes": 0.132}}, "alignment_as_calculated": "of type II, with electrons in the second layer and holes in the first, whose edges lie 1.89 eV apart, though its smaller barrier is near enough to zero for the method's error to change the type", "first_layer": {"material": "In0.25Ga0.75P", "cell": "one special quasirandom structure of 32 atoms", "unstrained_a_by_Vegards_law_A": 5.548, "mean_strain_in_plane_percent": 1.84, "strain_along_growth_axis_percent": -0.94, "mean_tensile_stress_in_plane_GPa": 3.2, "mean_bond_lengths_A": {"Ga–P": 2.392, "In–P": 2.53}, "band_gap_eV": {"HSE06": 1.91, "HSE06 with spin–orbit coupling": 1.904}, "HSE06_valleys_above_conduction_edge_eV": {"Γ": [0.0], "L": [0.08, 0.09, 0.35, 0.35], "X": [0.25, 0.25, 0.18], "Δ": [0.25, 0.24, 0.21]}, "splitting_of_top_two_valence_bands_from_its_parents_under_this_strain_eV": 0.172, "small_cells_own_highest_level_above_the_valence_edge_eV": 0.004, "structure_before_relaxing": {"cell_A": [[7.99, 0.0, 0.0], [0.0, 11.3, 0.0], [0.0, 0.0, 7.761]], "symbols": ["In", "P", "In", "P", "Ga", "P", "Ga", "P", "Ga", "P", "In", "P", "Ga", "P", "Ga", "P", "Ga", "P", "In", "P", "Ga", "P", "Ga", "P", "Ga", "P", "Ga", "P", "Ga", "P", "Ga", "P"], "positions_A": [[0.0, 0.0, 0.97], [0.0, 1.412, 2.91], [1.998, 2.825, 2.91], [1.998, 4.238, 0.97], [0.0, 0.0, 4.85], [0.0, 1.412, 6.791], [1.998, 2.825, 6.791], [1.998, 4.238, 4.85], [0.0, 5.65, 0.97], [0.0, 7.062, 2.91], [1.998, 8.475, 2.91], [1.998, 9.888, 0.97], [0.0, 5.65, 4.85], [0.0, 7.062, 6.791], [1.998, 8.475, 6.791], [1.998, 9.888, 4.85], [3.995, 0.0, 0.97], [3.995, 1.412, 2.91], [5.993, 2.825, 2.91], [5.993, 4.238, 0.97], [3.995, 0.0, 4.85], [3.995, 1.412, 6.791], [5.993, 2.825, 6.791], [5.993, 4.238, 4.85], [3.995, 5.65, 0.97], [3.995, 7.062, 2.91], [5.993, 8.475, 2.91], [5.993, 9.888, 0.97], [3.995, 5.65, 4.85], [3.995, 7.062, 6.791], [5.993, 8.475, 6.791], [5.993, 9.888, 4.85]]}, "structure_after_relaxing": {"cell_A": [[7.99, 0.0, 0.0], [0.0, 11.3, 0.0], [0.0, 0.0, 7.772]], "symbols": ["In", "P", "In", "P", "Ga", "P", "Ga", "P", "Ga", "P", "In", "P", "Ga", "P", "Ga", "P", "Ga", "P", "In", "P", "Ga", "P", "Ga", "P", "Ga", "P", "Ga", "P", "Ga", "P", "Ga", "P"], "positions_A": [[-0.019, -0.048, 0.918], [-0.001, 1.328, 3.009], [2.018, 2.828, 2.927], [1.999, 4.334, 0.884], [-0.014, -0.023, 4.919], [-0.009, 1.535, 6.717], [2.013, 2.863, 6.784], [2.009, 4.356, 4.941], [-0.016, 5.67, 0.922], [-0.095, 6.992, 2.914], [2.012, 8.432, 2.937], [2.095, 9.871, 0.869], [-0.017, 5.673, 4.904], [0.002, 7.119, 6.8], [2.015, 8.453, 6.783], [1.994, 9.956, 4.964], [4.012, -0.044, 0.917], [3.997, 1.241, 2.908], [5.972, 2.829, 2.928], [5.992, 4.311, 0.87], [4.007, -0.035, 4.907], [4.012, 1.449, 6.799], [5.982, 2.853, 6.785], [5.981, 4.333, 4.957], [4.011, 5.668, 0.92], [4.087, 6.966, 2.925], [5.973, 8.431, 2.935], [5.898, 9.784, 0.962], [4.011, 5.666, 4.903], [3.994, 7.096, 6.783], [5.976, 8.442, 6.788], [5.993, 9.87, 4.879]]}}, "second_layer": {"material": "ZnSe0.8125Te0.1875", "cell": "one special quasirandom structure of 32 atoms", "unstrained_a_by_Vegards_law_A": 5.73, "mean_strain_in_plane_percent": -1.4, "strain_along_growth_axis_percent": 1.11, "mean_tensile_stress_in_plane_GPa": -1.7, "mean_bond_lengths_A": {"Zn–Se": 2.443, "Zn–Te": 2.58}, "band_gap_eV": {"HSE06": 2.167, "HSE06 with spin–orbit coupling": 2.02}, "HSE06_valleys_above_conduction_edge_eV": {"Γ": [0.0], "L": [1.19, 1.19, 0.96, 0.96], "X": [1.27, 1.27, 1.1], "Δ": [1.38, 1.38, 1.21]}, "splitting_of_top_two_valence_bands_from_its_parents_under_this_strain_eV": 0.094, "small_cells_own_highest_level_above_the_valence_edge_eV": 0.115, "structure_before_relaxing": {"cell_A": [[7.99, 0.0, 0.0], [0.0, 11.3, 0.0], [0.0, 0.0, 8.172]], "symbols": ["Zn", "Se", "Zn", "Se", "Zn", "Se", "Zn", "Se", "Zn", "Se", "Zn", "Se", "Zn", "Se", "Zn", "Te", "Zn", "Se", "Zn", "Se", "Zn", "Se", "Zn", "Te", "Zn", "Se", "Zn", "Se", "Zn", "Se", "Zn", "Te"], "positions_A": [[0.0, 0.0, 1.022], [0.0, 1.412, 3.065], [1.998, 2.825, 3.065], [1.998, 4.238, 1.022], [0.0, 0.0, 5.108], [0.0, 1.412, 7.151], [1.998, 2.825, 7.151], [1.998, 4.238, 5.108], [0.0, 5.65, 1.022], [0.0, 7.062, 3.065], [1.998, 8.475, 3.065], [1.998, 9.888, 1.022], [0.0, 5.65, 5.108], [0.0, 7.062, 7.151], [1.998, 8.475, 7.151], [1.998, 9.888, 5.108], [3.995, 0.0, 1.022], [3.995, 1.412, 3.065], [5.993, 2.825, 3.065], [5.993, 4.238, 1.022], [3.995, 0.0, 5.108], [3.995, 1.412, 7.151], [5.993, 2.825, 7.151], [5.993, 4.238, 5.108], [3.995, 5.65, 1.022], [3.995, 7.062, 3.065], [5.993, 8.475, 3.065], [5.993, 9.888, 1.022], [3.995, 5.65, 5.108], [3.995, 7.062, 7.151], [5.993, 8.475, 7.151], [5.993, 9.888, 5.108]]}, "structure_after_relaxing": {"cell_A": [[7.99, 0.0, 0.0], [0.0, 11.3, 0.0], [0.0, 0.0, 8.193]], "symbols": ["Zn", "Se", "Zn", "Se", "Zn", "Se", "Zn", "Se", "Zn", "Se", "Zn", "Se", "Zn", "Se", "Zn", "Te", "Zn", "Se", "Zn", "Se", "Zn", "Se", "Zn", "Te", "Zn", "Se", "Zn", "Se", "Zn", "Se", "Zn", "Te"], "positions_A": [[0.012, -0.017, 1.024], [0.021, 1.428, 3.017], [1.998, 2.868, 3.055], [1.998, 4.225, 1.024], [0.001, 0.185, 5.121], [0.021, 1.428, 7.225], [1.998, 2.868, 7.187], [1.998, 4.223, 5.121], [0.006, 5.614, 1.024], [0.013, 7.02, 3.026], [1.998, 8.428, 2.97], [1.998, 9.876, 1.024], [0.087, 5.733, 5.121], [0.013, 7.02, 7.215], [1.998, 8.428, 7.272], [1.998, 9.873, 5.121], [3.983, -0.017, 1.024], [3.974, 1.428, 3.017], [5.993, 2.781, 2.969], [5.993, 4.23, 1.024], [3.994, 0.185, 5.121], [3.974, 1.428, 7.225], [5.993, 2.781, 7.273], [5.993, 4.218, 5.121], [3.989, 5.614, 1.024], [3.982, 7.02, 3.026], [5.993, 8.412, 2.981], [5.993, 9.877, 1.024], [3.909, 5.733, 5.121], [3.982, 7.02, 7.215], [5.993, 8.412, 7.26], [5.993, 9.875, 5.121]]}}, "superlattice_before_relaxing": {"cell_A": [[7.99, 0.0, 0.0], [0.0, 11.3, 0.0], [0.0, 0.0, 31.931]], "symbols": ["In", "P", "In", "P", "Ga", "P", "Ga", "P", "Ga", "P", "In", "P", "Ga", "P", "Ga", "P", "Ga", "P", "In", "P", "Ga", "P", "Ga", "P", "Ga", "P", "Ga", "P", "Ga", "P", "Ga", "P", "In", "P", "In", "P", "Ga", "P", "Ga", "P", "Ga", "P", "In", "P", "Ga", "P", "Ga", "P", "Ga", "P", "In", "P", "Ga", "P", "Ga", "P", "Ga", "P", "Ga", "P", "Ga", "P", "Ga", "P", "Zn", "Se", "Zn", "Se", "Zn", "Se", "Zn", "Se", "Zn", "Se", "Zn", "Se", "Zn", "Se", "Zn", "Te", "Zn", "Se", "Zn", "Se", "Zn", "Se", "Zn", "Te", "Zn", "Se", "Zn", "Se", "Zn", "Se", "Zn", "Te", "Zn", "Se", "Zn", "Se", "Zn", "Se", "Zn", "Se", "Zn", "Se", "Zn", "Se", "Zn", "Se", "Zn", "Te", "Zn", "Se", "Zn", "Se", "Zn", "Se", "Zn", "Te", "Zn", "Se", "Zn", "Se", "Zn", "Se", "Zn", "Te"], "positions_A": [[7.972, 11.252, 0.918], [7.989, 1.328, 3.009], [2.018, 2.828, 2.927], [1.999, 4.334, 0.884], [7.976, 11.277, 4.919], [7.981, 1.535, 6.717], [2.013, 2.863, 6.784], [2.009, 4.356, 4.941], [7.974, 5.67, 0.922], [7.896, 6.992, 2.914], [2.012, 8.432, 2.937], [2.095, 9.871, 0.869], [7.974, 5.673, 4.904], [0.002, 7.119, 6.8], [2.015, 8.453, 6.783], [1.994, 9.956, 4.964], [4.012, 11.256, 0.917], [3.997, 1.241, 2.908], [5.972, 2.829, 2.928], [5.992, 4.311, 0.87], [4.007, 11.265, 4.907], [4.012, 1.449, 6.799], [5.982, 2.853, 6.785], [5.981, 4.333, 4.957], [4.011, 5.668, 0.92], [4.087, 6.966, 2.925], [5.973, 8.431, 2.935], [5.898, 9.784, 0.962], [4.011, 5.666, 4.903], [3.994, 7.096, 6.783], [5.976, 8.442, 6.788], [5.993, 9.87, 4.879], [7.972, 11.252, 8.69], [7.989, 1.328, 10.781], [2.018, 2.828, 10.699], [1.999, 4.334, 8.657], [7.976, 11.277, 12.691], [7.981, 1.535, 14.489], [2.013, 2.863, 14.556], [2.009, 4.356, 12.713], [7.974, 5.67, 8.695], [7.896, 6.992, 10.687], [2.012, 8.432, 10.709], [2.095, 9.871, 8.642], [7.974, 5.673, 12.677], [0.002, 7.119, 14.572], [2.015, 8.453, 14.556], [1.994, 9.956, 12.737], [4.012, 11.256, 8.689], [3.997, 1.241, 10.681], [5.972, 2.829, 10.7], [5.992, 4.311, 8.643], [4.007, 11.265, 12.679], [4.012, 1.449, 14.571], [5.982, 2.853, 14.557], [5.981, 4.333, 12.73], [4.011, 5.668, 8.692], [4.087, 6.966, 10.698], [5.973, 8.431, 10.707], [5.898, 9.784, 8.735], [4.011, 5.666, 12.676], [3.994, 7.096, 14.555], [5.976, 8.442, 14.561], [5.993, 9.87, 12.651], [0.012, 11.283, 16.569], [0.021, 1.428, 18.562], [1.998, 2.868, 18.6], [1.998, 4.225, 16.569], [0.001, 0.185, 20.666], [0.021, 1.428, 22.769], [1.998, 2.868, 22.731], [1.998, 4.223, 20.666], [0.006, 5.614, 16.569], [0.013, 7.02, 18.571], [1.998, 8.428, 18.514], [1.998, 9.876, 16.569], [0.087, 5.733, 20.666], [0.013, 7.02, 22.76], [1.998, 8.428, 22.817], [1.998, 9.873, 20.666], [3.983, 11.283, 16.569], [3.974, 1.428, 18.562], [5.993, 2.781, 18.513], [5.993, 4.23, 16.569], [3.994, 0.185, 20.666], [3.974, 1.428, 22.769], [5.993, 2.781, 22.818], [5.993, 4.218, 20.666], [3.989, 5.614, 16.569], [3.982, 7.02, 18.571], [5.993, 8.412, 18.526], [5.993, 9.877, 16.569], [3.909, 5.733, 20.666], [3.982, 7.02, 22.76], [5.993, 8.412, 22.805], [5.993, 9.875, 20.666], [0.012, 11.283, 24.762], [0.021, 1.428, 26.755], [1.998, 2.868, 26.793], [1.998, 4.225, 24.762], [0.001, 0.185, 28.859], [0.021, 1.428, 30.963], [1.998, 2.868, 30.925], [1.998, 4.223, 28.859], [0.006, 5.614, 24.762], [0.013, 7.02, 26.764], [1.998, 8.428, 26.708], [1.998, 9.876, 24.762], [0.087, 5.733, 28.859], [0.013, 7.02, 30.953], [1.998, 8.428, 31.01], [1.998, 9.873, 28.859], [3.983, 11.283, 24.762], [3.974, 1.428, 26.755], [5.993, 2.781, 26.707], [5.993, 4.23, 24.762], [3.994, 0.185, 28.859], [3.974, 1.428, 30.963], [5.993, 2.781, 31.011], [5.993, 4.218, 28.859], [3.989, 5.614, 24.762], [3.982, 7.02, 26.764], [5.993, 8.412, 26.719], [5.993, 9.877, 24.762], [3.909, 5.733, 28.859], [3.982, 7.02, 30.953], [5.993, 8.412, 30.998], [5.993, 9.875, 28.859]]}, "superlattice_after_relaxing": {"cell_A": [[7.99, 0.0, 0.0], [0.0, 11.3, 0.0], [0.0, 0.0, 31.931]], "symbols": ["In", "P", "In", "P", "Ga", "P", "Ga", "P", "Ga", "P", "In", "P", "Ga", "P", "Ga", "P", "Ga", "P", "In", "P", "Ga", "P", "Ga", "P", "Ga", "P", "Ga", "P", "Ga", "P", "Ga", "P", "In", "P", "In", "P", "Ga", "P", "Ga", "P", "Ga", "P", "In", "P", "Ga", "P", "Ga", "P", "Ga", "P", "In", "P", "Ga", "P", "Ga", "P", "Ga", "P", "Ga", "P", "Ga", "P", "Ga", "P", "Zn", "Se", "Zn", "Se", "Zn", "Se", "Zn", "Se", "Zn", "Se", "Zn", "Se", "Zn", "Se", "Zn", "Te", "Zn", "Se", "Zn", "Se", "Zn", "Se", "Zn", "Te", "Zn", "Se", "Zn", "Se", "Zn", "Se", "Zn", "Te", "Zn", "Se", "Zn", "Se", "Zn", "Se", "Zn", "Se", "Zn", "Se", "Zn", "Se", "Zn", "Se", "Zn", "Te", "Zn", "Se", "Zn", "Se", "Zn", "Se", "Zn", "Te", "Zn", "Se", "Zn", "Se", "Zn", "Se", "Zn", "Te"], "positions_A": [[7.973, 11.189, 0.99], [7.986, 1.35, 3.026], [2.015, 2.846, 2.94], [1.999, 4.363, 0.912], [7.975, 11.302, 4.951], [7.979, 1.555, 6.755], [2.01, 2.883, 6.818], [2.006, 4.369, 4.97], [7.973, 5.617, 1.059], [7.894, 7.031, 2.968], [2.008, 8.466, 2.97], [2.095, 9.859, 0.88], [7.973, 5.691, 4.946], [-0.0, 7.14, 6.835], [2.011, 8.475, 6.823], [1.991, 9.98, 5.006], [4.005, 11.178, 1.05], [3.996, 1.268, 2.955], [5.972, 2.851, 2.965], [5.994, 4.324, 0.915], [4.005, 11.285, 4.951], [4.008, 1.471, 6.834], [5.979, 2.871, 6.826], [5.978, 4.351, 5.0], [4.015, 5.612, 1.056], [4.085, 7.008, 2.978], [5.973, 8.463, 2.994], [5.893, 9.766, 1.01], [4.006, 5.683, 4.945], [3.991, 7.117, 6.822], [5.975, 8.463, 6.827], [5.992, 9.897, 4.93], [7.97, 11.28, 8.742], [7.988, 1.358, 10.839], [2.017, 2.858, 10.742], [1.996, 4.354, 8.692], [7.97, 11.291, 12.744], [7.979, 1.457, 14.607], [1.993, 2.773, 14.512], [1.999, 4.381, 12.775], [7.972, 5.688, 8.724], [7.894, 7.007, 10.71], [2.011, 8.444, 10.747], [2.091, 9.891, 8.685], [7.97, 5.701, 12.706], [-0.003, 7.133, 14.59], [1.994, 8.44, 14.529], [1.992, 9.985, 12.766], [4.008, 11.276, 8.72], [3.993, 1.269, 10.701], [5.968, 2.858, 10.744], [5.99, 4.331, 8.681], [4.006, 11.286, 12.689], [4.0, 1.457, 14.56], [5.993, 2.776, 14.526], [5.986, 4.355, 12.788], [4.008, 5.685, 8.727], [4.084, 6.973, 10.734], [5.969, 8.44, 10.724], [5.896, 9.807, 8.767], [4.009, 5.696, 12.735], [3.992, 7.14, 14.602], [5.99, 8.437, 14.495], [5.989, 9.9, 12.645], [0.006, 11.362, 16.479], [0.021, 1.41, 18.546], [2.001, 2.848, 18.586], [1.997, 4.212, 16.546], [-0.001, 0.157, 20.633], [0.023, 1.405, 22.73], [2.004, 2.841, 22.695], [2.0, 4.206, 20.64], [0.007, 5.692, 16.431], [0.016, 6.985, 18.528], [1.998, 8.401, 18.475], [1.994, 9.88, 16.539], [0.085, 5.713, 20.628], [0.019, 6.998, 22.726], [2.005, 8.406, 22.77], [2.0, 9.851, 20.621], [3.982, 11.363, 16.442], [3.974, 1.402, 18.526], [5.989, 2.762, 18.475], [5.989, 4.227, 16.525], [4.002, 0.158, 20.626], [3.981, 1.399, 22.736], [5.995, 2.762, 22.775], [5.993, 4.199, 20.624], [3.984, 5.694, 16.437], [3.979, 6.986, 18.533], [5.992, 8.375, 18.471], [5.99, 9.879, 16.522], [3.912, 5.713, 20.629], [3.988, 6.998, 22.722], [5.998, 8.392, 22.768], [5.996, 9.842, 20.615], [0.019, 11.254, 24.714], [0.023, 1.401, 26.697], [2.006, 2.833, 26.755], [2.004, 4.198, 24.728], [0.004, 0.161, 28.794], [0.018, 1.518, 30.834], [2.021, 2.973, 30.977], [2.004, 4.191, 28.809], [0.014, 5.593, 24.73], [0.019, 7.001, 26.739], [2.001, 8.415, 26.662], [2.005, 9.853, 24.714], [0.087, 5.696, 28.828], [0.014, 7.017, 30.933], [2.026, 8.438, 31.012], [2.001, 9.845, 28.821], [3.99, 11.259, 24.735], [3.981, 1.389, 26.742], [5.992, 2.755, 26.655], [5.996, 4.211, 24.719], [4.002, 0.158, 28.866], [3.987, 1.421, 30.989], [5.972, 2.881, 31.045], [5.989, 4.19, 28.801], [3.992, 5.595, 24.724], [3.987, 7.011, 26.721], [6.001, 8.402, 26.704], [5.999, 9.85, 24.732], [3.909, 5.694, 28.792], [3.984, 6.97, 30.902], [5.966, 8.419, 31.059], [5.999, 9.841, 28.867]]}, "run_times": ["r²SCAN+rVV10 relaxation of a strained layer in VASP, 2 runs (32 atoms): 1,204 to 2,002 s each on 16 vCPUs (AMD EPYC).", "r²SCAN and HSE06 levels of a strained layer in VASP, 2 runs (32 atoms): 1,178 to 1,413 s each on 16 vCPUs (AMD EPYC).", "r²SCAN levels of a strained layer, without and with spin–orbit coupling, in VASP, 2 runs (32 atoms): 517 to 681 s each on 16 vCPUs (AMD EPYC, Intel Xeon).", "r²SCAN relaxation of the superlattice in VASP (128 atoms): 3,182 s on 60 vCPUs (Intel Xeon)."]}